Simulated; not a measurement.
{"formula": "HfZrO4", "space_group": "P2_1", "property": "a dopant's or impurity's charge states, levels and formation energy", "of": {"defect": "Y on Zr's site"}, "series": ["Guests on Zr's site in HfZrO4 (P2_1)", "Y on Zr's site in different crystals"], "results": {"r²SCAN": {"method": {"name": "r²SCAN supercell at one k-point, searched from several starting structures in PBEsol, corrected for its size, and set against HSE06's band edges, with the energies of the states that are stable or nearly so from a larger supercell of 192 atoms", "program": "VASP 6.6.1 for the supercells and the alignment of the band edges, and our DFT code for the host's permittivities, gap in HSE06 and competing phases, with our own scripts for the search, the relaxations and the size correction", "known_error": "As it's run here, 23 levels of single acceptors were 0.20 eV from measured ones on average, or 48% of their mean depth, and mostly too deep. It gave no value for 1 more, which may be the harder ones. The tests of the method as it's run here weren't blind: the calculation, and our rules for which values count, were refined after results on those cases had been seen, though nothing was fitted to them. With earlier builds and no larger supercell, a blind test missed our pass mark on 15 acceptors, whose depths were 0.20 eV from measured ones on average (75% of the mean depth), and mostly too large. Localised holes have come out as much as 0.8 eV too deep, which for Zn in Ga₂O₃ was 108% of the measured depth. Formation energies were checked only for 8 interstitial 3d metals in Si, and were 0.43 eV (16%) from measured ones on average, and mostly too low.", "formation_energies": "They are VASP's, all raised by 0.04 eV, which is our DFT code's difference from it on single points at a charge of −1, each with its own elements. That is because VASP's PAW files here are lighter."}, "values": {"host_band_gap_in_HSE06_eV": 5.71, "stable_charges": [1, 0, -1], "transition_levels": [{"charges": "+1/0", "rests_on": "the carrier's orbital in the distorted cell without it, which avoids self-interaction", "above_valence_band_eV": 0.71, "below_conduction_band_eV": 5.0}, {"charges": "0/-1", "rests_on": "the carrier's orbital in the distorted cell without it, which avoids self-interaction", "above_valence_band_eV": 0.76, "below_conduction_band_eV": 4.94, "kind": "hole localised at the defect"}], "formation_energy_with_fermi_level_at_valence_band_top_eV": {"+1": 1.13, "0": 1.84, "-1": 2.6}, "formation_energy_with_fermi_level_in_mid_gap_eV": -0.25, "growth_for_these_energies": {"favours_the_defect": "most", "chemical_potentials_from_elements_at_0_K_eV": {"Y": -8.3, "Zr": -9.04}, "in_equilibrium_with": ["the phases into which the crystal would decompose, in its place", "O₂ gas at 1000 K and 1 bar", "solid ZrO₂ from the Materials Project", "solid Y₂Zr₄O₁₁ from our own calculations"]}, "unpaired_electrons": {"+1": 0, "0": 1, "-1": 0}, "capture_of_a_carrier": {"charge_before": 0, "captures": "electron", "zero_phonon_line_eV": 4.94, "relaxation_energy_eV": 1.04, "mean_phonon_energy_meV": 51, "huang_rhys_factor": 20.4, "classical_barrier_to_nonradiative_capture_eV": 3.68, "emission_peak_if_radiative_eV": 3.91, "emission_width_at_300_K_eV": 0.62}, "further_charges_may_be_stable": true}, "bader_charges": {"method": "Bader's partition of r²SCAN's density in our DFT code, on VASP's structures and spins, in units of e. They are usually much smaller than formal charges.", "by_the_cell's_charge": {"+1": {"guest": 2.25, "atom_that_it_replaces": 2.69, "nearest_neighbours": [{"element": "O", "count": 7, "mean_charge": -1.28, "in_the_perfect_crystal": -1.36}]}, "−1": {"guest": 2.25, "atom_that_it_replaces": 2.69, "nearest_neighbours": [{"element": "O", "count": 7, "mean_charge": -1.37, "in_the_perfect_crystal": -1.36}]}}}, "second_code": {"method": "Our DFT code repeated the stable states in r²SCAN as single points on VASP's structures and spins, with its own PAW files and its own energies of the elements. It then searched each for a lower electronic state, with the spin free and the atoms held. The structures, the band edges, any change in a larger supercell and any hydrogen-like estimate are taken from the first calculation, so those aren't checked. For a localised carrier only the closed shell at its structure was repeated, since its energy is taken from that.", "levels_above_valence_band": {"(+1/0)": {"VASP_eV": 0.71, "dft_eV": 0.74, "difference_as_percent_of_the_gap": 0.6}, "(0/−1)": {"VASP_eV": 0.76, "dft_eV": 0.75, "difference_as_percent_of_the_gap": -0.3}}, "formation_energy_from_the_elements_in_mid_gap": {"VASP_eV": 0.45, "dft_eV": 0.49, "difference_as_percent": 9.6}, "search_by_charge": {"+1": "It found no state more than 0.05 eV lower.", "−1": "It found no state more than 0.05 eV lower."}}}, "HSE06": {"method": {"name": "HSE06 supercell at one k-point, with the atoms relaxed from where r²SCAN left them after a search in PBEsol, and corrected for its size, with r²SCAN's changes of energy in a larger supercell of 192 atoms", "program": "Our DFT code, after the semilocal runs in VASP 6.6.1, with our own scripts for the search, the relaxations and the size correction", "known_error": "As it's run here, 22 levels of single acceptors were 0.12 eV from measured ones on average, or 29% of their mean depth. It gave no value for 2 more, which may be the harder ones. The tests of the method as it's run here weren't blind: the calculation, and our rules for which values count, were refined after results on those cases had been seen, though nothing was fitted to them. It usually binds a localised hole less deeply than the study in r²SCAN does."}, "values": {"host_band_gap_eV": 5.74, "stable_charges": [1, -1], "transition_levels": [{"charges": "+1/-1", "above_valence_band_eV": 0.88, "below_conduction_band_eV": 4.86}], "further_charges_may_be_stable": true}}, "DD-RSH-CAM": {"method": {"name": "DD-RSH-CAM supercell at one k-point, with the atoms relaxed from where r²SCAN left them after a search in PBEsol, and corrected for its size, with r²SCAN's changes of energy in a larger supercell of 192 atoms", "program": "Our DFT code, after the semilocal runs in VASP 6.6.1, with our own scripts for the search, the relaxations and the size correction", "known_error": "As it's run here, 20 levels of single acceptors were 0.53 eV from measured ones on average, or 122% of their mean depth, and mostly too deep. We count that as a miss. It gave no value for 4 more, which may be the harder ones. The tests of the method as it's run here weren't blind: the calculation, and our rules for which values count, were refined after results on those cases had been seen, though nothing was fitted to them. Localised holes have come out over 1 eV too deep, which for Li in MgO is over 150% of the measured depth."}, "values": {"host_band_gap_eV": 6.72, "stable_charges": [1, -1], "transition_levels": [{"charges": "+1/-1", "above_valence_band_eV": 1.57, "below_conduction_band_eV": 5.15}], "further_charges_may_be_stable": true}}}, "formation_energy_from_the_elements_in_mid_gap": {"about": "The guest comes from its element at 0 K, and any atom that it replaces returns to its own, so no compound limits their chemical potentials. The Fermi level is in the middle of HSE06's gap, and each method has its own lowest charge there. The elements have r²SCAN's structures and magnetic orders in each method, but for weak moments and moves worth under 0.05 eV, and any change that r²SCAN found in a larger supercell is added in each. Unless it's noted otherwise, the r²SCAN and rev-vdW-DF2 values are VASP's, shifted by our DFT code's difference from it on single points in r²SCAN. The HSE06 value comes from the same code and supercells as its levels, with no dispersion forces. The rev-vdW-DF2 value comes from single points in VASP on r²SCAN's structures and spins, at each charge within 0.5 eV of the lowest in r²SCAN. HSE06's and rev-vdW-DF2's formation energies haven't been checked against measurements. HSE06's value rests on elemental Y and Zr, and a hybrid is poorly suited to a metal with partly filled d bands.", "r²SCAN": {"program": "VASP, shifted towards our DFT code", "charge": -1, "energy_eV": 0.49}, "HSE06": {"program": "our DFT code", "charge": -1, "energy_eV": 0.5, "by_charge_with_fermi_level_at_valence_band_top_eV": {"+1": 1.62, "−1": 3.37}}, "rev-vdW-DF2": {"program": "VASP, shifted towards our DFT code", "charge": -1, "energy_eV": 0.36}, "agreement": {"on_the_sign": "they agree", "spread_eV": 0.14, "spread_as_percent_of_the_mean_size": 31}}, "explaining_quantities": {"about": "These are for the first supercell, and the charges that came out stable, except those whose energy is only an estimate. Each functional relaxes from the last one's structure, and stops once it's predicted to gain under 8 meV more (16 in r²SCAN, after its first step), so distances may be a few hundredths of an Å off its own minimum, or still the last one's. One k-point can split bonds that should be equal, by as much as 6% for a soft centre in a narrow gap, and so a splitting of that size doesn't show a real distortion. A guest's move off its site may be false too. Orbitals are Kohn–Sham ones at the supercell's one k-point, which misses the band edges, and count from that functional's own valence-band top with no correction for the cell's charge, so they aren't transition levels. The nearest atoms needn't all be bonded.", "host_band_edges_on_r²SCAN's_structure_with_the_mean_potentials_aligned": {"r²SCAN": {"valence_band_top_eV": 0.0, "conduction_band_bottom_eV": 4.57}, "HSE06": {"valence_band_top_eV": -0.73, "conduction_band_bottom_eV": 4.98}}, "host_static_permittivity_in_r²SCAN_principal_values": [20.5, 24.6, 25.8], "r²SCAN": {"moments_and_shares": "within VASP's atomic spheres", "nearest_atoms_of_the_replaced_atom_Å": {"O": [2.04, 2.14, 2.14, 2.15, 2.17, 2.27, 2.27]}, "by_charge": {"+1": {"no_atom_moved_in_this_functional": true, "nearest_atoms_Å": {"O": [2.21, 2.24, 2.26, 2.26, 2.26, 2.27, 2.38]}, "guest_off_its_site_Å": 0.08, "largest_move_of_a_host_atom_Å": 0.83, "the_cell's_moment_μB": 0, "highest_filled_orbital": {"eV": -0.09, "percent_on_the_guest": 0}, "lowest_empty_orbital": {"eV": 3.26, "percent_on_the_guest": 4}}, "0": {"nearest_atoms_Å": {"O": [2.16, 2.23, 2.27, 2.28, 2.29, 2.35, 2.41]}, "guest_off_its_site_Å": 0.04, "largest_move_of_a_host_atom_Å": 0.15, "percent_of_the_trapped_carrier_on_the_guest": 1}, "-1": {"no_atom_moved_in_this_functional": true, "nearest_atoms_Å": {"O": [2.16, 2.22, 2.28, 2.28, 2.29, 2.35, 2.35]}, "guest_off_its_site_Å": 0.04, "largest_move_of_a_host_atom_Å": 0.15, "the_cell's_moment_μB": 0, "highest_filled_orbital": {"eV": -0.05, "percent_on_the_guest": 0}, "lowest_empty_orbital": {"eV": 4.62, "percent_on_the_guest": 0}}}}, "HSE06": {"moments_and_shares": "Hirshfeld's and Voronoi's, in our DFT code", "nearest_atoms_of_the_replaced_atom_Å": {"O": [2.04, 2.13, 2.14, 2.15, 2.16, 2.25, 2.26]}, "by_charge": {"+1": {"nearest_atoms_Å": {"O": [2.24, 2.25, 2.26, 2.27, 2.27, 2.39]}, "guest_off_its_site_Å": 0.08, "largest_move_of_a_host_atom_Å": 0.87, "the_cell's_moment_μB": 0, "highest_filled_orbital": {"eV": -0.1, "percent_on_the_guest": 0}, "lowest_empty_orbital": {"eV": 5.16, "percent_on_the_guest": 2}}, "-1": {"nearest_atoms_Å": {"O": [2.16, 2.22, 2.27, 2.28, 2.29, 2.34, 2.35]}, "guest_off_its_site_Å": 0.04, "largest_move_of_a_host_atom_Å": 0.15, "the_cell's_moment_μB": 0, "highest_filled_orbital": {"eV": -0.09, "percent_on_the_guest": 0}, "lowest_empty_orbital": {"eV": 5.8, "percent_on_the_guest": 0}}}}, "DD-RSH-CAM": {"moments_and_shares": "Hirshfeld's and Voronoi's, in our DFT code", "nearest_atoms_of_the_replaced_atom_Å": {"O": [2.03, 2.12, 2.12, 2.13, 2.16, 2.25, 2.29]}, "by_charge": {"+1": {"nearest_atoms_Å": {"O": [2.24, 2.25, 2.25, 2.26, 2.26, 2.41]}, "guest_off_its_site_Å": 0.07, "largest_move_of_a_host_atom_Å": 0.91, "the_cell's_moment_μB": 0, "highest_filled_orbital": {"eV": -0.09, "percent_on_the_guest": 0}, "lowest_empty_orbital": {"eV": 6.38, "percent_on_the_guest": 2}}, "-1": {"nearest_atoms_Å": {"O": [2.16, 2.22, 2.26, 2.28, 2.29, 2.34, 2.38]}, "guest_off_its_site_Å": 0.05, "largest_move_of_a_host_atom_Å": 0.16, "the_cell's_moment_μB": 0, "highest_filled_orbital": {"eV": -0.08, "percent_on_the_guest": 0}, "lowest_empty_orbital": {"eV": 6.79, "percent_on_the_guest": 0}}}}}, "structure": {"host": {"relaxed_in": "r²SCAN", "relaxed_by": "our DFT code", "cell": {"a": 5.051, "b": 5.078, "c": 5.266, "beta": 90.03}, "sites": [["Hf", "2a", 0.2324, 0, 0.032], ["Zr", "2a", 0.234, 0.501, 0.4687], ["O", "2a", 0.0368, 0.2497, 0.7328], ["O", "2a", 0.0386, 0.7501, 0.7708], ["O", "2a", 0.428, 0.1385, 0.3663], ["O", "2a", 0.4337, 0.6431, 0.1328]], "starting_structure": "an ordered model of a disordered alloy, made by putting other elements into a structure from the Materials Project or the Crystallography Open Database and relaxing it with the learned potential PET-OMat"}, "defect_in_r²SCAN": {"supercell_vectors_Å": [[-0.005, 0.0, 10.532], [10.099, 0.0, 5.265], [-0.002, 10.155, 5.266]], "the_16_nearest_atoms_from_the_guest_by_charge_Å": {"+1": [["O", -0.95, -1.29, 1.51], ["O", -1.4, 1.34, -1.12], ["O", -1.35, -1.3, -1.26], ["O", 1.16, 0.84, -1.75], ["O", 1.66, 0.88, 1.26], ["O", 1.09, -1.91, -0.57], ["O", -1.02, 1.38, 1.65], ["O", 1.27, 0.94, 2.72], ["O", 1.79, -1.76, 2.09], ["Hf", 0.06, -2.55, -2.26], ["Zr", -2.28, -2.53, 0.37], ["Hf", 0.06, 2.57, -2.28], ["O", -3.26, 0.71, 0.88], ["Hf", -2.31, 0.02, -2.59], ["Zr", -2.3, 2.57, 0.34], ["Hf", -2.26, 0.02, 2.66]], "0": [["O", 1.82, 0.76, 0.87], ["O", -1.1, -1.32, 1.42], ["O", 0.95, -1.98, -0.6], ["O", 1.04, 0.81, -1.86], ["O", -1.45, 1.34, -1.17], ["O", -1.08, 1.32, 1.62], ["O", -1.49, -1.31, -1.36], ["O", 1.63, -1.75, 2.05], ["Hf", -0.05, -2.55, -2.33], ["O", 0.96, 3.27, -0.58], ["Hf", -0.03, 2.56, -2.33], ["Zr", -2.38, 2.56, 0.3], ["Zr", -2.41, -2.54, 0.31], ["Hf", -2.33, 0.1, -2.65], ["Hf", -2.39, 0.01, 2.6], ["O", -3.37, 0.7, 0.84]], "-1": [["O", 1.81, 0.77, 0.88], ["O", -1.08, -1.31, 1.44], ["O", 0.97, -1.97, -0.61], ["O", 1.05, 0.82, -1.86], ["O", -1.45, 1.33, -1.16], ["O", -1.44, -1.3, -1.32], ["O", -1.07, 1.32, 1.62], ["O", 1.62, -1.76, 2.05], ["Hf", -0.03, -2.54, -2.33], ["Hf", -0.03, 2.55, -2.33], ["O", 0.96, 3.27, -0.57], ["Zr", -2.39, -2.52, 0.3], ["Zr", -2.37, 2.55, 0.3], ["Hf", -2.38, 0.01, 2.61], ["O", -3.36, 0.71, 0.84], ["Hf", -2.36, 0.02, -2.66]]}}}, "notes": {"on all the methods": ["Charges from +1 to −1 were calculated, in a supercell of 96 atoms whose images lie 10.5 Å apart. There, at one mean-value k-point, away from Γ, VASP relaxed 61 defect structures with PBEsol, and then, with r²SCAN, the best at each charge that the defect held. A relaxation stops, often at its first step in the second functional, once it is predicted to gain under 4 meV more in the first or 8 meV in the second (16 after its first step), and that gain is counted. One that runs out of steps may have up to 50 meV left. The size correction (after Kumagai and Oba) uses a static permittivity of 20 to 26 by axis. Of the structures in PBEsol, 16 began from random distortions, at charges of +1 and −1, and ten of these came to no usable end. Where PBEsol left other forms near the best there, the lowest few were relaxed in r²SCAN too. Next, one in PBEsol began from the best structure of a nearby charge. Last, at +1, 16 in PBEsol began with two of the host's O atoms joined, which led to a lower state at a charge of +1. That stage, with its finds carried to nearby charges, lowered the first supercell's own state by 0.23 eV at +1.", "At a charge of +1 at least one starting structure didn't settle, or moved atoms too far out for this cell, and is left out.", "The search didn't go past a charge of +1, at which two O are bonded to each other. Such a state can often take a further hole, so a higher charge may be stable.", "This Y has no valence electron left to give once the defect's charge is −1, so at +1 the further holes are on the host's atoms.", "Only the nearest neighbours are listed, so longer bonds may be left out.", "Every value leaves out spin–orbit coupling, which in r²SCAN narrows the host's gap by 0.03 eV (1%).", "The host was relaxed with its symmetry kept. On a coarser k-mesh that both codes took, VASP's gap with the supercell's PAW files differs from our DFT code's in HSE06 by −0.027 eV (−0.5%), and in DD-RSH-CAM by −0.045 eV (−0.7%). The conduction-band bottom is set by our DFT code's gap, so depths below it from VASP's cells would change by as much against VASP's own.", "DD-RSH-CAM's share of exact exchange comes from the electronic permittivity in r²SCAN, and wasn't made self-consistent. Fitted to the screening in the random-phase approximation on r²SCAN's bands, its inverse range is 1.51 Å⁻¹.", "The search can still miss a lower structure. In 91 settled defects of a random sample, twelve further random starting structures at each charge that they held lowered the least energy at some Fermi level by over 0.1 eV in 11, in r²SCAN's first supercell. The median of those falls was 0.4 eV (17% of the gap), and the largest 1.9 eV. Counting unstable charges too, 27 of 424 states fell by over 0.1 eV. This record's values include no such further random structures.", "At a charge of +1, the search's last stage replaced its earlier state, for a gain of under 0.5 eV. That earlier state could still be the lower in a larger supercell or a hybrid.", "To scale any error here, 0.1 eV is 1.8% of this crystal's gap in HSE06. The tests and other runs of ours that the methods' notes cite mostly used earlier builds of the programs."], "on r²SCAN": ["Aligned by the mean electrostatic potential, HSE06's valence-band top lies 0.73 eV below r²SCAN's, and its conduction-band bottom 0.41 eV above r²SCAN's, whose gap is 4.57 eV with the supercell's settings. Unless it is said below, a deep level stays put while those edges move, so its depth changes by that edge's shift.", "With r²SCAN, VASP also relaxed the states that are stable or nearly so in a larger supercell, of 192 atoms whose images lie 14.3 Å apart, and corrected them likewise. That changed their energies by 0.00 eV at +1, 0.00 eV at 0 with the hole trapped, 0.00 eV at 0 with the hole trapped in another way and −0.01 eV at −1. The results include those changes, while the structures and the relaxation that follows a capture are the first cell's. Any other charge takes the change of the nearest one that was repeated without a trapped carrier. Counting from the valence-band top, the first cell alone gave (+1/0) at 0.71 eV; (0/−1) at 0.77 eV.", "At the level (0/−1) the hole is localised on a single O (one with 2 Hf and 1 Zr neighbours). Its energy is taken from the orbital that it empties, in the distorted cell with that orbital filled, since r²SCAN would spread it out, and moves with the valence-band top from r²SCAN to HSE06.", "At a charge of −1, it has 7 O at 2.16 to 2.35 Å, where Zr had 7 O at 2.04 to 2.26 Å. At a charge of +1, it has 7 O at 2.21 to 2.38 Å, where Zr had 7 O at 2.04 to 2.26 Å, and one O atom has moved 0.8 Å towards the defect's site, and two O have formed a bond of 1.51 Å. At a charge of 0 the defect has the localised hole. 69% of its orbital is on one O, with 7% on another O nearby. The first O's 2 bonds to Hf, of 2.02 to 2.17 Å, lengthen by between 0.08 and 0.11 Å, and its bond to Zr, of 2.15 Å, lengthens by 0.15 Å.", "These energies put the crystal 19 meV per atom above its competing phases of other formulas, which is within the functional's error, so it is taken as level with them, which narrows the chemical potentials' range or fixes them.", "At a charge of 0 the defect can capture an electron from the conduction-band bottom, which frees 4.94 eV. The atoms then move, by 2.8 amu^½ Å in mass-weighted distance, and give 1.04 eV to phonons, so the emission peaks at 3.91 eV. Of that relaxation, 0.29 eV is the correction for the cell's size, mostly for the ions' polarisation beyond it. The motion and its forces are only those within the cell. By the forces that set off that motion, the phonons' mean energy is 51 meV, and so the Huang–Rhys factor is 20. That makes the band 0.54 eV wide at half its height in the cold, and 0.62 eV at 300 K. The two states' parabolas cross 3.7 eV up, which is the classical barrier to capture without light. Any error in HSE06's gap passes into these energies. Stiff modes rule the phonons' mean energy, so the Huang–Rhys factor is a lower bound. The electron is taken from its band's edge, though by this method it first traps itself in this crystal, by 0.38 eV, which would lower the zero-phonon line by as much. In our tests of an earlier version of this method in GaN, emission peaks were 0.15 to 0.9 eV too low, or 4 to 26% of its gap.", "By this method a hole also traps itself in the perfect crystal, by 0.58 eV, so no more than the rest of its depth binds it to the defect.", "O₂ is taken as no richer than at 1000 K and 1 bar, and all else is at 0 K. With the Fermi level less than 3.10 eV below the conduction-band bottom its energy is below zero, so it would form until it had pushed the Fermi level back.", "By this method, the last hole at a charge of +1 is bound hardly more deeply, if at all, than one that traps itself in the perfect crystal, which gains 0.58 eV with its self-interaction avoided. So it may belong or pass to the host, and that charge may not be stable. The charge 0 is stable by only 0.03 eV, which is within this method's error, so it may not be stable at all. Where Y has a partly filled d shell, its levels are less sure, since r²SCAN misplaces such a shell. HSE06 often makes so wide a gap too narrow, by a few tenths of an eV or, in the widest, by over 2 eV, so levels may lie further from one edge or both than is given, and one just inside the true gap may be missed. The edges' error also passes into the formation energies of charged states, and of those with a shallow or localised carrier.", "The chemical potentials rest on energies at 0 K in r²SCAN, by our DFT code, of the elements, the host and any competing phases, each relaxed within its symmetry and searched for lower magnetic states in small cells. Those phases were picked from lists of known and predicted crystals by earlier calculations and learned potentials' estimates, so one may have been missed. Unmeasured cells that seem to be only the host with a little of the guest weren't counted.", "The potentials depend on a compound of which our lists have no measured structure. If it isn't really so stable, the defect would usually cost less.", "Between the charges +1 and −1 this Y's Bader charge changes by only 0.01 e, so the carriers that make that difference probably lie mostly on the host's atoms."], "on HSE06": ["Our DFT code then relaxed the perfect cell and three of the defect's structures in HSE06, on the same lattice. The perfect cell's atoms moved by up to 0.02 Å, which gained 0.13 eV, and the defect's structures were given the same moves beforehand. The valence-band top and the gap of 5.74 eV are HSE06's by our DFT code for the crystal's own cell, whose atoms were relaxed likewise, but on a k-mesh and with its symmetry kept. That widened the gap by 0.03 eV.", "At each structure's end our DFT code searched for a lower electronic state, with the net spin free. The atoms were held in that search, so it can miss a state that is lower only once they have moved. For the states that count it found none more than 0.03 eV lower.", "With r²SCAN, VASP also relaxed the states that are stable or nearly so in a larger supercell, of 192 atoms whose images lie 14.3 Å apart, and corrected them likewise. That changed their energies by 0.00 eV at +1, 0.00 eV at 0 and −0.01 eV at −1. HSE06 wasn't run in that cell, and its energies at those charges are given the same changes. Any other charge takes the change of the nearest one that was repeated without a trapped carrier. Where its own hole is spread and not trapped, that state takes the change of the one without it.", "As the Fermi level rises through the gap, the defect's charge goes from +1 to −1. (+1/−1) lies 0.88 eV above the valence-band top and 4.86 eV below the conduction-band bottom. It takes more than one electron at once (negative U), and there the charge 0 lies 0.35 eV higher.", "Counting from the valence-band top, the study from r²SCAN's energies, in HSE06's gap of 5.71 eV on r²SCAN's structure, has (+1/0) at 0.71 eV; (0/−1) at 0.76 eV. That study's energy at a charge of 0 isn't plain r²SCAN's, whose self-interaction tends to spread a carrier. The trapped hole's energy is taken from its orbital, as calculated in the same structure without that carrier.", "At a charge of −1, it has 7 O at 2.16 to 2.35 Å, where Zr had 7 O at 2.03 to 2.26 Å. At a charge of +1, it has 7 O at 2.20 to 2.39 Å, where Zr had 7 O at 2.03 to 2.26 Å, and one O atom has moved 0.9 Å towards the defect's site, and two O have formed a bond of 1.46 Å.", "The defect's own relaxation in HSE06 gained 0.06 eV at +1, 0.01 eV at 0 and 0.01 eV at −1. With self-interaction taken out, the study in r²SCAN traps a hole 0.76 eV from the valence-band top, at a charge of 0. Methods can differ by half an eV or more on such a carrier, even on one structure.", "The following capture's numbers are only for information, and aren't settled, since one of its two states isn't counted as stable. At a charge of 0 the defect can capture an electron from the conduction-band bottom, which frees 5.21 eV. The atoms then move, by 3.2 amu^½ Å in mass-weighted distance, and give 1.19 eV to phonons, so the emission peaks at 4.02 eV. Of that relaxation, 0.23 eV is the correction for the cell's size, mostly for the ions' polarisation beyond it. The motion and its forces are only those within the cell. By the forces that set off that motion, the phonons' mean energy is 51 meV, and so the Huang–Rhys factor is 23. That makes the band 0.58 eV wide at half its height in the cold, and 0.67 eV at 300 K. The two states' parabolas cross 3.4 eV up, which is the classical barrier to capture without light. Any error in HSE06's gap passes into these energies. This capture is at the level (0/−1), 0.53 eV above the valence-band top and 5.21 eV below the conduction-band bottom. That isn't among the levels above, since the state at a charge of 0 misses being stable by 0.35 eV where it comes nearest. In that state, with one unpaired electron and 75% of the atoms' spin on one O, it has 7 O at 2.15 to 2.40 Å, where Zr had 7 O at 2.03 to 2.26 Å.", "HSE06 often makes so wide a gap too narrow, by a few tenths of an eV or, in the widest, by over 2 eV, so levels may lie further from one edge or both than is given, and one just inside the true gap may be missed."], "on DD-RSH-CAM": ["Our DFT code then relaxed the perfect cell and three of the defect's structures in DD-RSH-CAM, on the same lattice. The perfect cell's atoms moved by up to 0.06 Å, which gained 0.25 eV, and the defect's structures were given the same moves beforehand. The valence-band top and the gap of 6.72 eV are DD-RSH-CAM's by our DFT code for the crystal's own cell, whose atoms were relaxed likewise, but on a k-mesh and with its symmetry kept. That widened the gap by 0.06 eV. DD-RSH-CAM's share of exact exchange falls from 100% at short range to 20% at long range, which is the inverse of the crystal's electronic permittivity, and is half way between at 0.3 Å. Where a band edge is made of d levels whose shell isn't full, DD-RSH-CAM's gap can be far too wide: by 1 to 3 eV in the monoxides from MnO to NiO (Liu et al., 2020, J. Phys.: Condens. Matter 32, 015502). In our tests it is 0.7 eV too wide in TiO₂, whose shell is empty, and in LiCoO₂, whose cobalt has no moment, it is 6.5 eV where HSE06 gives 4.2.", "At each structure's end our DFT code searched for a lower electronic state, with the net spin free. The atoms were held in that search, so it can miss a state that is lower only once they have moved. For the states that count it found none more than 0.03 eV lower.", "With r²SCAN, VASP also relaxed the states that are stable or nearly so in a larger supercell, of 192 atoms whose images lie 14.3 Å apart, and corrected them likewise. That changed their energies by 0.00 eV at +1, 0.00 eV at 0 and −0.01 eV at −1. DD-RSH-CAM wasn't run in that cell, and its energies at those charges are given the same changes. Any other charge takes the change of the nearest one that was repeated without a trapped carrier. Where its own hole is spread and not trapped, that state takes the change of the one without it.", "As the Fermi level rises through the gap, the defect's charge goes from +1 to −1. (+1/−1) lies 1.57 eV above the valence-band top and 5.15 eV below the conduction-band bottom. It takes more than one electron at once (negative U), and there the charge 0 lies 0.23 eV higher.", "Counting from the valence-band top, the study from r²SCAN's energies, in HSE06's gap of 5.7 eV, has (+1/0) at 0.71 eV; (0/−1) at 0.76 eV. That puts (+1/0) 5.00 eV and (0/−1) 4.94 eV below HSE06's conduction-band bottom. That study's energy at a charge of 0 isn't plain r²SCAN's, whose self-interaction tends to spread a carrier. The trapped hole's energy is taken from its orbital, as calculated in the same structure without that carrier.", "At a charge of −1, it has 7 O at 2.16 to 2.38 Å, where Zr had 7 O at 2.03 to 2.29 Å. At a charge of +1, it has 7 O at 2.20 to 2.41 Å, where Zr had 7 O at 2.03 to 2.29 Å, and one O atom has moved 0.9 Å towards the defect's site, and two O have formed a bond of 1.44 Å.", "The defect's own relaxation in DD-RSH-CAM gained 0.09 eV at +1, 0.04 eV at 0 and 0.01 eV at −1. With self-interaction taken out, the study in r²SCAN traps a hole 0.76 eV from the valence-band top, at a charge of 0. Methods can differ by half an eV or more on such a carrier, even on one structure.", "The following capture's numbers are only for information, and aren't settled, since one of its two states isn't counted as stable. At a charge of 0 the defect can capture an electron from the conduction-band bottom, which frees 5.38 eV. The atoms then move, by 3.4 amu^½ Å in mass-weighted distance, and give 1.28 eV to phonons, so the emission peaks at 4.10 eV. Of that relaxation, 0.23 eV is the correction for the cell's size, mostly for the ions' polarisation beyond it. The motion and its forces are only those within the cell. By the forces that set off that motion, the phonons' mean energy is 51 meV, and so the Huang–Rhys factor is 25. That makes the band 0.60 eV wide at half its height in the cold, and 0.69 eV at 300 K. The two states' parabolas cross 3.3 eV up, which is the classical barrier to capture without light. Any error in DD-RSH-CAM's gap passes into these energies. This capture is at the level (0/−1), 1.34 eV above the valence-band top and 5.38 eV below the conduction-band bottom. That isn't among the levels above, since the state at a charge of 0 misses being stable by 0.23 eV where it comes nearest. In that state, with one unpaired electron and 82% of the atoms' spin on one O, it has 7 O at 2.15 to 2.40 Å, where Zr had 7 O at 2.03 to 2.29 Å."]}, "run_times": ["HSE06 single point, with a search for lower states, in our DFT code (96 atoms): 25 s on one H100.", "HSE06 relaxation, with a search for lower states, in our DFT code (96 atoms): 19 s on one H200.", "HSE06 band edges of the host in our DFT code (12 atoms): 17 s on 16 vCPUs (AMD EPYC).", "HSE06 relaxation of the host's own cell in our DFT code (12 atoms): 60 s on 8 vCPUs (Intel Xeon).", "HSE06 band edges of the host in our DFT code (12 atoms): 54 s on 8 vCPUs (Intel Xeon).", "HSE06 relaxation, with a search for lower states, in our DFT code, 3 runs (96 atoms): 939 to 1,528 s each on 8 vCPUs (Intel Xeon).", "DD-RSH-CAM single point, with a search for lower states, in our DFT code (96 atoms): 37 s on one H200.", "DD-RSH-CAM relaxation, with a search for lower states, in our DFT code (96 atoms): 30 s on one H200.", "DD-RSH-CAM band edges of the host in our DFT code (12 atoms): 31 s on 16 vCPUs (AMD EPYC).", "DD-RSH-CAM relaxation of the host's own cell in our DFT code (12 atoms): 119 s on 8 vCPUs (AMD EPYC).", "DD-RSH-CAM band edges of the host in our DFT code (12 atoms): 67 s on 8 vCPUs (AMD EPYC).", "DD-RSH-CAM relaxation, with a search for lower states, in our DFT code, 3 runs (96 atoms): 1,607 to 4,125 s each on 8 vCPUs (Intel Xeon).", "HSE06 single point, with a search for lower states, in our DFT code (96 atoms): 296 s on 8 vCPUs (AMD EPYC).", "DD-RSH-CAM single point, with a search for lower states, in our DFT code (96 atoms): 603 s on 8 vCPUs (Intel Xeon).", "HSE06 single point of a reference in our DFT code, 2 runs (2 atoms): 32 to 41 s each on 8 vCPUs (AMD EPYC).", "r²SCAN single point, with a search for lower states, in our DFT code, 4 runs (96 atoms): 77 to 214 s each on 8 vCPUs (AMD EPYC).", "r²SCAN single point of a reference in our DFT code, 2 runs (2 atoms): 8 to 11 s each on 8 vCPUs (AMD EPYC, Intel Xeon)."]}